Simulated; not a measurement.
{"formula": "Na4Sc3NpSe8", "space_group": "R-3m", "property": "relaxed structure and formation energy", "method": {"name": "r²SCAN", "program": "dft", "known_error": "On compounds of Pa to Cm in our tests, with or without rVV10, it missed over 50 measured formation enthalpies by 0.07 to 0.08 eV per atom and 147 volumes by 2.2% on average."}, "notes": ["A learned potential took the relaxation's first steps, and DFT finished it. No distortion of lower symmetry was looked for, except any that an order of spins or orbitals brings, so the crystal may be unstable against one.", "The values with spin–orbit coupling rest on a further run, with no atom moved and the spins started along c. All the others leave it out. With Pa to Cm we haven't tested the coupling's effect on the formation energy against measurement, and it can differ much between functionals and between programs.", "The hull is built from a list of measured and predicted phases of these elements, in the same method. Most of those were relaxed by a learned potential and then loosely by DFT, which in a few left the potential's cell as it was.", "In our tests the cohesive energies of 22 transition metals missed by 0.4 eV per atom on average, and a compound carries its elements' errors in proportion.", "In our tests the cohesive energies of Th to Cm missed by up to 1 eV per atom.", "A label such as Na1 counts that element's sites, in the structure's order.", "Our list of phases has no other structure of this formula, so none was compared.", "A partly filled 5f shell has several states in r²SCAN, and a calculation can end in one that is up to 0.1 eV per atom above the lowest, with another gap and another ranking of the magnetic orders.", "The moments on neptunium are the spins alone, without the orbital moment, which opposes the spin and is usually as large or larger. The real moments on neptunium, and their order, may be quite different, or they may vanish.", "Neptunium has no stable isotope, so this crystal is radioactive.", "Whether the band gap is direct is left open, since the calculated cell, of 32 atoms, is nearly 8 copies of a smaller one, whose bands it folds together. r²SCAN puts the filled 5f levels of neptunium too high and the empty ones too low, so the real gap may be much wider than r²SCAN's.", "With spin–orbit coupling a gap in r²SCAN is usually too narrow, so it needn't be nearer the real one than the gap without.", "r²SCAN can choose the wrong magnetic order, or give one to a crystal that really has none."], "caution": "Some of these results are doubtful; see the notes after them.", "values": {"formation_energy_eV_per_atom": -1.813, "energy_above_hull_meV_per_atom": 18, "cohesive_energy_eV_per_atom": 4.37, "band_gap_eV": 0.71, "density_g_per_cm3": 4.72, "volume_Å3_per_atom": 24.07, "magnetic_order": "antiferromagnetic", "kind_of_order_is_decided_in_this_method": null, "net_moment_μB_per_formula_unit": 0.0, "formation_energy_with_spin_orbit_eV_per_atom": -1.8, "band_gap_with_spin_orbit_eV": 0.48, "dimensions_of_bonding": 3, "is_polar": false, "nearest_neighbours_Å": {"Sc–Se": 2.75, "Np–Se": 2.88, "Na–Se": 2.91}, "neighbours": {"Na1": "6 Se at 2.91 Å [NaSe₆ octahedron, angles 82 to 98°]", "Na2": "6 Se (2 at 3.03 and 4 at 3.04 Å) [NaSe₆ octahedron, angles 83 to 97°]", "Sc": "6 Se (4 at 2.75 and 2 at 2.76 Å) [ScSe₆ octahedron, angles 86 to 94°]", "Np": "6 Se at 2.88 Å [NpSe₆ octahedron, angles 86 to 94°]", "Se1": "3 Sc at 2.76 Å and 3 Na at 3.03 Å", "Se2": "2 Sc at 2.75 Å, 1 Np at 2.88 Å and 3 Na (1 at 2.91 and 2 at 3.04 Å)"}, "lowest_mixture_of_other_formulas": [{"formula": "NaScSe2", "space_group": "R-3m", "share_of_atoms": 0.75, "formation_energy_eV_per_atom": -1.843, "structure_is_by_analogy": true}, {"formula": "NaNpSe2", "space_group": "R-3m", "share_of_atoms": 0.25, "formation_energy_eV_per_atom": -1.793, "structure_is_from": "OQMD"}], "energy_above_that_mixture_meV_per_atom": 18}, "structure": {"cell": {"a": 8.03, "c": 20.691}, "sites": [["Na", "3a", 0, 0, 0], ["Na", "9e", 0.5, 0, 0], ["Sc", "9d", 0.5, 0, 0.5], ["Np", "3b", 0, 0, 0.5], ["Se", "6c", 0, 0, 0.2393], ["Se", "18h", 0.1586, 0.8414, 0.0916]], "relaxed_in": "r²SCAN", "before_relaxation": {"source": "a calculated one from the Alexandria database", "space_group": "R-3m", "cell": {"a": 8.021, "c": 20.919}, "sites": [["Na", "3a", 0, 0, 0], ["Na", "9e", 0.5, 0, 0], ["Sc", "9d", 0.5, 0, 0.5], ["Np", "3b", 0, 0, 0.5], ["Se", "6c", 0, 0, 0.2391], ["Se", "18h", 0.1603, 0.8397, 0.0923]]}}, "notes_on_the_results": {"notes": ["Through its 6 Se, Na1 shares edges with 6 Na and 6 Sc, and corners with 6 Np. Through its 6 Se, Na2 shares edges with 6 Na, 4 Sc and 2 Np, and corners with 6 Sc. Through its 6 Se, Sc shares edges with 6 Na, 4 Sc and 2 Np, and corners with 6 Na. Through its 6 Se, Np shares edges with 6 Na and 6 Sc, and corners with 6 Na.", "The formation energy is relative to bcc Na, hcp Sc (ferromagnetic in r²SCAN, unlike the real metal; the moments lower that metal by about 40 meV per Sc atom), α-Np and trigonal Se.", "Spin–orbit coupling changes the gap by at most a third, and on average narrows the direct gaps by under a third of the least one, so the bands are taken not to be inverted by it. Its band edges weren't searched for again with spin–orbit coupling, so its gap with that may be too wide.", "A run with spin–orbit coupling can settle in several states, so it was started both afresh and from the saved density of a run without the coupling. The start from the density gives the values with the coupling, since it ended 54 meV per Np atom below the fresh start, which had a gap of 0.52 eV. These starts can't rule out a still lower state. Each run that read the density was on the DFT code, and its time includes a repeat of the run that saved it.", "The runs that ranked the magnetic orders may have filled the f orbitals differently. Another order may be as low or lower, so the one that is given isn't established."]}, "run_times": {"relaxation_and_ground_state": ["The learned potential PET-OMat, first guess at the structure, which DFT may not use (16 atoms): 14 s on 4 vCPUs (AMD EPYC).", "r²SCAN single point, 2 runs (16 atoms, spin-polarised): 53 s (3×3×3 k-mesh) and 1.7 min (4×4×4 k-mesh, light settings) on 4 vCPUs (Intel Xeon).", "r²SCAN single point, 6 runs (spin-polarised): from 18 s (32 atoms, 32 k-points, light settings) to 6.8 min (32 atoms, 64 k-points) on 16 vCPUs, summing to 11 min.", "r²SCAN relaxation, 2 runs (spin-polarised): 1.9 min (16 atoms, 4×4×4 k-mesh, 5 steps) and 12 min (32 atoms, 30 k-points, 4 steps) on 16 vCPUs (Intel Xeon).", "r²SCAN single point with band energies, 3 runs (32 atoms, spin-polarised): from 2.8 min (18 k-points, bands at 10 k-points) to 17 min (64 k-points, bands at 20 k-points) on 16 vCPUs (Intel Xeon), summing to 37 min.", "r²SCAN+SOC single point with band energies, 2 runs (32 atoms, 18 k-points, bands at 10 k-points): 17 to 25 min each on 16 vCPUs (Intel Xeon).", "Together these used 28 vCPU-hours."]}}